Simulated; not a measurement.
{"formula": "BaPd(PO4)2", "space_group": "C2/m", "property": "dielectric response", "method": {"name": "r²SCAN perturbation theory, at 0 K", "program": "dft", "known_error": "In our tests against measurements, in r²SCAN, electronic permittivities under 5, in transition metals' compounds, were typically 10% off (4 crystals), and static ones under 20 were 4% off (85, mostly measured at room temperature)."}, "notes": ["In our tests on crystals that have gaps under 1.5 eV and no Pb or Bi, the electronic permittivity was up to 40% off.", "The indices and the reflectance, at normal incidence, hold well below the gap and above the vibrations, and the polarisability is by Clausius and Mossotti's relation. A single permittivity is a mean over directions, and the single index and the reflectance follow from the mean electronic permittivity. The principal indices are listed lowest first, and the birefringence is their spread.", "Tensors have x along a and y in the plane of a and b, and a Born tensor is that of the atom at its site's listed position, with a row for each direction of the field. An element's sites are numbered in the structure's order.", "The listed frequencies are harmonic, at Γ and transverse, with each degenerate set given once. Stability away from Γ wasn't calculated.", "The remaining notes are on the crystal's structure and ground state.", "In our tests on compounds of Rh, Ir, Pd, Pt or Au with oxygen or a halogen, the gap in r²SCAN was typically 30 to 50% narrower than HSE06's, which may itself be too wide."], "caution": "Some of these results are doubtful; see the notes after them.", "structure": {"cell": {"a": 7.972, "b": 5.216, "c": 7.779, "beta": 95.59}, "sites": [["Ba", "2a", 0, 0, 0], ["Pd", "2c", 0, 0, 0.5], ["P", "4i", 0.3747, 0, 0.6963], ["O", "4i", 0.2471, 0, 0.5371], ["O", "4i", 0.3152, 0, 0.8753], ["O", "8j", 0.0098, 0.2577, 0.3118]], "relaxed_in": "r²SCAN", "starting_structure": "a calculated one from the Open Quantum Materials Database"}, "values": {"static_permittivity": 9.92, "electronic_permittivity": 4.14, "ionic_permittivity": 5.78, "refractive_index": 2.04, "principal_refractive_indices": [1.895, 2.072, 2.131], "birefringence": 0.236, "reflectance_below_the_gap": 0.116, "electronic_polarisability_Å3_per_formula_unit": 19.7, "static_permittivity_tensor": [[9.71, 0, -0.1], [0, 12.8, 0], [-0.1, 0, 7.23]], "electronic_permittivity_tensor": [[4.16, 0, -0.28], [0, 4.54, 0], [-0.28, 0, 3.72]], "born_charges_e": [{"site": "Ba", "mean": 2.93, "tensor": [[2.44, 0, -0.24], [0, 2.27, 0], [-0.45, 0, 4.08]]}, {"site": "Pd", "mean": 3.18, "tensor": [[3.74, 0, 0.08], [0, 3.56, 0], [0.2, 0, 2.24]]}, {"site": "P", "mean": 4.22, "tensor": [[4.32, 0, 2.1], [0, 5.55, 0], [-0.86, 0, 2.8]]}, {"site": "O1", "mean": -1.57, "tensor": [[-2.87, 0, -2.03], [0, -0.75, 0], [-0.45, 0, -1.1]]}, {"site": "O2", "mean": -1.96, "tensor": [[-1.82, 0, 0.21], [0, -1.77, 0], [0.82, 0, -2.29]]}, {"site": "O3", "mean": -1.87, "tensor": [[-1.36, -0.98, -0.1], [-1.11, -2.97, 0.45], [0.31, 0.56, -1.28]]}], "infrared_active_frequencies_cm-1": [69, 72, 148, 157, 204, 215, 317, 329, 392, 465, 467, 539, 568, 669, 877, 924, 993, 1088], "permittivity_that_each_adds": [0.76, 1.38, 0.88, 0.03, 0.44, 0.04, 0.6, 0.17, 0.02, 0.13, 0.05, 0.09, 0.03, 0.08, 0.54, 0.19, 0.2, 0.14], "other_optical_frequencies_cm-1": [101, 172, 219, 220, 312, 359, 411, 482, 525, 525, 639, 948, 954, 1040, 1171], "highest_polar_longitudinal_frequency_cm-1": 1161}, "ground_state": {"method": "r²SCAN", "program": "dft", "energy_above_hull_meV_per_atom": 2, "magnetic_order": "none"}, "notes_on_the_results": {"notes": ["The k-mesh may be coarse for the vibrations. It wasn't refined further, since a small error in their forces would change the static permittivity by under 4%.", "Of the 5.78 that the ions add to the mean permittivity, 1.38 comes from the vibration at 72 cm⁻¹ (kinetic energy 63% Ba, 20% O and 11% Pd), 0.88 from that at 148 cm⁻¹ (67% Ba and 17% O) and 0.76 from that at 69 cm⁻¹ (67% Ba, 15% Pd and 12% O). The polar vibrations' mean frequency, weighted by what each adds and taken over inverse squares, is 108 cm⁻¹.", "The lowest optical vibration's kinetic energy is 67% Ba, 15% Pd and 12% O, and the highest one's 58% O and 42% P.", "The structure's symmetry forbids piezoelectricity."]}, "run_times": {"this_property": ["r²SCAN DFPT Γ-point phonons, permittivity and Born charges with their ground state (12 atoms, 96 k-points, further k-points of its own for the field's response): 31 s on 16 vCPUs (Intel Xeon)."]}}